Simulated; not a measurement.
{"formula": "Ni5Sb", "space_group": "Cmmm", "property": "orbital make-up of the electronic states", "method": {"name": "r²SCAN, with Löwdin's projections of the states", "program": "our DFT code", "known_error": "In our tests on 61 crystals, our DFT code and VASP agreed within 0.05 eV on a centre and 1 point on a share nine times in ten, but another choice of orbitals often changes a share by 10 to 60% of itself, and typically moves a centre by 0.1 eV, or by 0.3 for an early metal's d and 0.7 for a metal's p."}, "notes": ["Our DFT code projects the states on free atoms' orbitals, made orthogonal by Löwdin's method, and our own script averages over energy, so counts and shares are approximate.", "A shell's centre is the mean energy of the middle 80% of its filled states, over all its element's atoms, and its marks are the means around their 10% and 90% points. Its count includes its share of the bonds, so a formally empty shell has one too.", "Energies are from the Fermi level, and states are counted down to −12 eV, or −17 for Sb 5s and Sb 5p. A shell may have gaps between its marks, so its centre is a mean and needn't be a level. Weight in a distant band can pull a mark far out, and the centre too.", "Densities of states are of both spins, and are converged to about 5%, except beside narrow peaks and in dips. Those at the Fermi level are averaged over about 0.1 eV, so beside a steep edge they take in its tail.", "The rest of the states lies in shells that aren't named, such as most elements' outer s, or in no orbital, as between the atoms. Most metals' empty p shells aren't projected on, so their neighbours' counts and shares take in part of that weight.", "These states are calculated without spin–orbit coupling, which would split Sb 5p."], "caution": "The crystal's structure or ground state is in some doubt; see the notes after the results.", "structure": {"cell": {"a": 3.666, "b": 10.689, "c": 3.64}, "sites": [["Ni", "2a", 0, 0, 0], ["Ni", "4i", 0, 0.3265, 0], ["Ni", "4j", 0, 0.1715, 0.5], ["Sb", "2c", 0.5, 0, 0.5]], "relaxed_in": "r²SCAN", "starting_structure": "a calculated one from the Alexandria database"}, "values": {"filled_shells": {"Ni 3d": {"electrons_per_atom": 8.9, "centre_eV": -2.02, "lower_mark_eV": -3.9, "upper_mark_eV": -0.6}, "Sb 5s": {"electrons_per_atom": 1.6, "centre_eV": -11.08, "lower_mark_eV": -12.7, "upper_mark_eV": -4.7}, "Sb 5p": {"electrons_per_atom": 3.6, "centre_eV": -5.46, "lower_mark_eV": -7.6, "upper_mark_eV": -2.3}}, "states_at_the_fermi_level_per_eV_per_atom": 1.16, "mean_states_per_eV_per_atom_in_ranges_from_the_fermi_level": {"−1.5 to 0 eV": 1.92, "−0.3 to 0 eV": 1.07, "0 to 0.3 eV": 0.92, "0 to 1.5 eV": 0.53}, "shares_at_the_fermi_level_percent": {"Ni 3d": 91, "Sb 5p": 3, "Sb 5s": 1, "the rest": 4}, "states_at_the_fermi_level_per_eV_per_atom_of_its_element": {"Ni 3d": 1.27, "Sb 5s": 0.077, "Sb 5p": 0.24}}, "ground_state": {"method": "r²SCAN", "program": "our DFT code", "energy_above_hull_meV_per_atom": 61, "magnetic_order": "ferromagnetic"}, "notes_on_the_results": {"notes": ["Within 1.5 eV of the Fermi level the density of states, per eV and atom and averaged over about 0.1 eV, is highest (2.69) at the lower end of that range. Within 1.5 eV of the Fermi level it is lowest (0.30) at the upper end of that range.", "The remaining notes are on the crystal's structure and ground state.", "Another structure of this formula, one from Alexandria in space group C2/m, lies 7 meV per atom below the crystal.", "DFT often gives a metal weak moments that the real one lacks, so this one's may not be real."]}, "run_times": {"this_property": ["Our DFT code, r²SCAN single point with density of states (6 atoms, 10×10×10 k-mesh, 6,498-point k-mesh for the density of states, spin-polarised): 53 s on 16 vCPUs (AMD EPYC)."]}}